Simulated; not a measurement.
{"formula": "SrMg2F6", "space_group": "P-31m", "property": "elastic stiffness", "method": {"name": "r²SCAN, from the stresses under strains of about 1% with the atoms relaxed, at 0 K", "program": "dft", "known_error": "In our tests of r²SCAN on semiconductors and insulators without moments, the bulk modulus was typically 6% from the measured one (167 crystals), and the shear modulus 4%, mostly too high (57)."}, "notes": ["The constants are the independent ones, in Voigt's notation, with x along a and y in the plane of a and b.", "The first three moduli are a polycrystal's, as Hill's means of Reuss's and Voigt's bounds, and they give the sound speeds and the Debye temperature. The hydrostatic bulk modulus is a single crystal's, in the limit of zero pressure. The minimum conductivity is Cahill's estimate of what vibrations alone would carry in the same solid fully disordered, at high temperature, and isn't the crystal's.", "An elastically stable crystal can still have unstable vibrations.", "The remaining notes are on the crystal's structure and ground state.", "The gap of a halide in r²SCAN is typically 25 to 35% too narrow, by our tests."], "values": {"bulk_modulus_GPa": 73.7, "shear_modulus_GPa": 33.5, "young_modulus_GPa": 87.3, "poisson_ratio": 0.3, "elastically_stable": true, "elastic_constants_GPa": {"C11": 127, "C12": 56.4, "C13": 53.8, "C33": 91.8, "C44": 43.5, "C15": 15.8}, "density_g_per_cm3": 3.39, "hydrostatic_bulk_modulus_GPa": 72.7, "bulk_modulus_bounds_GPa": [72.7, 74.8], "shear_modulus_bounds_GPa": [30.5, 36.5], "universal_anisotropy_index": 1.0, "bulk_over_shear_modulus": 2.2, "young_moduli_along_x_y_z_GPa": [78.8, 78.8, 60.2], "linear_compressibilities_along_x_y_z_per_TPa": [3.45, 3.45, 6.85], "longitudinal_sound_speed_km_per_s": 5.91, "transverse_sound_speed_km_per_s": 3.14, "mean_sound_speed_km_per_s": 3.51, "debye_temperature_K": 438, "minimum_lattice_thermal_conductivity_W_per_m_K": 1.2}, "structure": {"cell": {"a": 5.227, "c": 5.181}, "sites": [["Sr", "1a", 0, 0, 0], ["Mg", "2d", "1/3", "2/3", 0.5], ["F", "6k", 0.3681, 0, 0.2904]], "relaxed_in": "r²SCAN", "starting_structure": "a calculated one from the Alexandria database"}, "ground_state": {"method": "r²SCAN", "program": "dft", "energy_above_hull_meV_per_atom": 21, "magnetic_order": "none"}, "run_times": {"this_property": ["r²SCAN relaxation in a fixed cell for the elastic constants, 3 runs (9 atoms, 150 k-points): from 9 s (3 steps) to 16 s (4 steps) on 4 vCPUs, summing to 38 s.", "r²SCAN relaxation in a fixed cell for the elastic constants (9 atoms, 150 k-points, 3 steps): 4 s on 16 vCPUs (AMD EPYC 9R45).", "Together these used 3.6 vCPU-minutes."]}}